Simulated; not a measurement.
{"formula": "FePd2Zn", "space_group": "P4/mmm", "property": "orbital make-up of the electronic states", "method": {"name": "r²SCAN, with Löwdin's projections of the states", "program": "our DFT code", "known_error": "In our tests on 61 crystals, our DFT code and VASP agreed within 0.05 eV on a centre and 1 point on a share nine times in ten, but another choice of orbitals often changes a share by 10 to 60% of itself, and typically moves a centre by 0.1 eV, or by 0.3 for an early metal's d and 0.7 for a metal's p."}, "notes": ["Our DFT code projects the states on free atoms' orbitals, made orthogonal by Löwdin's method, and our own script averages over energy, so counts and shares are approximate.", "A shell's centre is the mean energy of the middle 80% of its filled states, over all its element's atoms, and its marks are the means around their 10% and 90% points. Its count includes its share of the bonds, so a formally empty shell has one too.", "In our tests against measurement (in arXiv:1505.05245 and arXiv:2007.11150), r²SCAN put the d states of Zn and Cd 1.6 to 3.2 eV too high.", "Energies are from the Fermi level, and states are counted down to −12 eV, or −17 for Zn 3d. A shell may have gaps between its marks, so its centre is a mean and needn't be a level. Weight in a distant band can pull a mark far out, and the centre too.", "Densities of states are of both spins, and are converged to about 5%, except beside narrow peaks and in dips. Those at the Fermi level are averaged over about 0.1 eV, so beside a steep edge they take in its tail.", "The rest of the states lies in shells that aren't named, such as most elements' outer s, or in no orbital, as between the atoms. Most metals' empty p shells aren't projected on, so their neighbours' counts and shares take in part of that weight.", "The remaining notes are on the crystal's structure and ground state.", "r²SCAN puts the magnetic metals Cr, Fe and Co too low in energy beside many of their compounds, so one that has been made can seem unstable, most of all where that element is among its competing phases.", "r²SCAN can give a metal moments that are too large, or that the real one lacks, and can choose the wrong order."], "values": {"filled_shells": {"Fe 3d": {"electrons_per_atom": 6.5, "centre_eV": -3.42, "lower_mark_eV": -5.3, "upper_mark_eV": -0.7}, "Pd 4d": {"electrons_per_atom": 9.4, "centre_eV": -3.41, "lower_mark_eV": -5.4, "upper_mark_eV": -1.8}, "Zn 3d": {"electrons_per_atom": 10.0, "centre_eV": -7.48, "lower_mark_eV": -7.8, "upper_mark_eV": -6.5}}, "states_at_the_fermi_level_per_eV_per_atom": 0.45, "mean_states_per_eV_per_atom_in_ranges_from_the_fermi_level": {"−1.5 to 0 eV": 0.47, "−0.3 to 0 eV": 0.52, "0 to 0.3 eV": 0.46, "0 to 1.5 eV": 0.64}, "shares_at_the_fermi_level_percent": {"Fe 3d": 52, "Pd 4d": 21, "the rest": 27}, "states_at_the_fermi_level_per_eV_per_atom_of_its_element": {"Fe 3d": 0.94, "Pd 4d": 0.18, "Zn 3d": 0.007}}, "structure": {"cell": {"a": 2.797, "c": 7.076}, "sites": [["Fe", "1a", 0, 0, 0], ["Pd", "2h", 0.5, 0.5, 0.2528], ["Zn", "1b", 0, 0, 0.5]], "relaxed_in": "r²SCAN", "starting_structure": "a calculated one from the Alexandria database"}, "ground_state": {"method": "r²SCAN", "program": "our DFT code", "energy_above_hull_meV_per_atom": 26, "magnetic_order": "ferromagnetic"}, "notes_on_the_results": {"notes": ["Within 1.5 eV of the Fermi level the density of states, per eV and atom and averaged over about 0.1 eV, is highest (0.98) at +1.15 eV. Within 1.5 eV of the Fermi level it is lowest (0.40) at −1.10 eV."]}, "run_times": {"this_property": ["Our DFT code, r²SCAN single point with density of states (4 atoms, 845 k-points, 5,290-point k-mesh for the density of states, spin-polarised): 60 s on 4 vCPUs (AMD EPYC)."]}}